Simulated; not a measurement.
{"formula": "Rb2TeBr4F2", "space_group": "C2/m", "property": "refractive index and optical absorption", "method": {"name": "r²SCAN+rVV10 by independent particles, moved to HSE06's gap, without excitons, local fields, phonons or spin–orbit coupling", "program": "dft", "known_error": "In our tests on 54 crystals with direct gaps over 1.2 eV, it missed the refractive index measured below the gap by 3% on average, while Abbe numbers were about a quarter too high, and absorption near the edge was often only half the measured."}, "notes": ["If p, d or f levels of Te form a band edge, spin–orbit coupling mixes them, which can shrink the spread between polarisations.", "The onsets share the error of HSE06's gap. In our tests on 150 semiconductors to which it gave 1 to 4 eV, HSE06 missed the measured gap by 0.3 eV on average, and was up to about 1 eV too narrow in ionic ones.", "Coordinates of k are in the reciprocal axes of the conventional cell.", "The remaining notes are on the crystal's structure and ground state.", "The gap of a halide in r²SCAN+rVV10 is typically 25 to 35% too narrow, by our tests.", "With spin–orbit coupling a gap in r²SCAN+rVV10 is usually too narrow, so it needn't be nearer the real one than the gap without."], "caution": "Some of these results are doubtful; see the notes after them.", "structure": {"cell": {"a": 11.783, "b": 7.631, "c": 5.945, "beta": 103.31}, "sites": [["Rb", "4i", 0.3266, 0, 0.6729], ["Te", "2a", 0, 0, 0], ["Br", "8j", 0.1009, 0.2586, 0.7969], ["F", "4i", 0.143, 0, 0.2732]], "relaxed_in": "r²SCAN+rVV10", "starting_structure": "a calculated one from the Alexandria database"}, "values": {"refractive_index_at_long_wavelengths": 2.04, "electronic_permittivity": 4.16, "refractive_index_at_589_nm": 2.2, "refractive_index_at_589_nm_by_polarisation": {"at 51° from a": 1.76, "at 38° from c": 2.31, "along b": 2.47}, "birefringence_at_long_wavelengths": 0.503, "birefringence_at_589_nm": 0.71, "abbe_number": 7.3, "onset_of_direct_absorption_at_1_per_μm_eV": 3.23, "onset_above_band_gap_eV": 0.3, "onset_of_direct_absorption_at_10_per_μm_eV": 3.24, "direct_absorption_at_589_nm_per_μm": 0, "efficiency_of_an_ideal_solar_cell_0.5_μm_thick_by_direct_absorption_percent": 2.4}, "ground_state": {"method": "r²SCAN+rVV10", "program": "dft", "energy_above_hull_meV_per_atom": 72, "magnetic_order": "none"}, "notes_on_the_results": {"notes": ["Every transition is moved up by 0.49 eV, which makes the least direct gap 3.23 eV, as in HSE06. The band gap in HSE06 is 2.92 eV, and without phonons nothing is absorbed between the two.", "The transition across r²SCAN+rVV10's least direct gap, at the zone-boundary point k = (0.5, 0.5, −0.5), is allowed: its Kane energy 2|p|²/m is 2.17 eV, as a mean over polarisations.", "Some polarisation reaches 1 per μm at 3.23 eV, and at 3.98 eV all of them do, a spread of 0.75 eV. The first polarisation lies along b and the last at 40° from a, 90° apart.", "Up to 10 eV, the mean ε₂, smoothed by 0.1 eV, has 5 peaks, of which the lowest in energy and the most prominent are 8.2 at 3.7 eV, 6.5 at 5.5 eV, 4.4 at 8.3 eV and 3.7 at 9.1 eV.", "Sunlight (AM1.5G) offers 2.3 mA/cm² above the band gap of 2.92 eV, of which a film 500 nm thick on a mirror, with no reflection at its front, absorbs 1.0 by direct transitions. With only the radiative loss of a perfect absorber with that gap, a film's efficiency would be 2.4%. With so indirect a gap a real film also absorbs with a phonon's help, as silicon does, and could be far more efficient.", "Spin–orbit coupling, which is left out, narrows the least direct gap by 0.14 eV, and may move the onsets by as much."]}, "run_times": {"this_property": ["HSE06 single point with band energies (9 atoms, 36 k-points, bands at 5 k-points): 21 s on 16 vCPUs (Intel Xeon).", "r²SCAN+rVV10 single point with independent-particle optics (9 atoms, 64 k-points, 85 bands, k·p interpolation between the k-points): 82 s on 4 vCPUs (Intel Xeon).", "r²SCAN+rVV10 single point with independent-particle optics (9 atoms, 64 k-points, 1 k-point for the optics, 20 empty bands): 46 s on 4 vCPUs (Intel Xeon).", "Together these used 14 vCPU-minutes."]}}